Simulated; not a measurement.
{"formula": "Ba2LaAl2P4", "space_group": "C2/m", "property": "optical response and colour of a metal", "method": {"name": "r²SCAN+rVV10", "program": "dft", "known_error": "In our tests on 21 metals, its reflectance near 633 nm missed the measured one by 4 percentage points in the median, but by 19 to 28 in copper, TiN and AuAl₂, and in an earlier test by 38 in VN."}, "notes": ["The spectrum is that of independent particles, without local fields or spin–orbit coupling. The free electrons' damping isn't calculated, but taken as 0.1 eV. The transitions between bands are smeared by 0.1 eV, and their lifetimes, which would smooth peaks and dips, are left out.", "A reflectance is a flat surface's at normal incidence, and the colour is that of its mirror reflection in daylight. They and ε are means over polarisations. The film is free-standing and has that mean ε, and the sunlight is AM1.5G. The sphere is far smaller than the wavelength, and a value for a range is a mean over photon energy.", "r²SCAN+rVV10 misplaces the f levels of La, so the transitions from or to them are unreliable.", "The lowest plasmon is taken as the first energy at which ε₁ rises through zero with an ε₂ under 2, or under 5 if that zero is sharp. The strongest peak of energy loss can lie far higher. Over 8 eV ε₁ often grazes zero, so the plasmon can be many eV wide, and another zero could have counted. Its energy hasn't been tested against measurement."], "structure": {"cell": {"a": 15.54, "b": 4.15, "c": 7.604, "beta": 110.48}, "sites": [["Ba", "4i", 0.1283, 0, 0.5495], ["La", "2a", 0, 0, 0], ["Al", "4i", 0.3237, 0, 0.0168], ["P", "4i", 0.2109, 0, 0.1724], ["P", "4i", 0.4701, 0, 0.2496]], "relaxed_in": "r²SCAN+rVV10", "starting_structure": "a calculated one from the Alexandria database"}, "values": {"unscreened_plasma_energy_of_free_electrons_eV": 2.35, "least_unscreened_plasma_energy_over_polarisations_eV": 1.36, "polarisation_of_plasmon_and_onset": "in the direction in which the crystal conducts best", "lowest_plasmon_eV": 12.5, "interband_onset_eV": null, "reflectance_percent": {"450 nm": 32, "550 nm": 30, "633 nm": 28, "650 nm": 27}, "permittivity_at_633_nm": {"ε1": 9.7, "ε2": 3.1}, "interband_ε2": {"0.5 eV": 16, "0.75 eV": 8.4, "1 eV": 5.0, "1.25 eV": 2.9, "1.5 eV": 2.0, "2 eV": 3.5, "3 eV": 7.0, "5 eV": 11}, "colour_CIELAB": {"L*": 61, "a*": 1, "b*": -3, "C*": 3}, "sunlight_absorbed_by_an_opaque_piece_percent": 69, "daylight_through_a_10_nm_film_percent": 56, "width_of_hyperbolic_range_eV": 0.0, "absorption_of_a_small_sphere_in_water_um2_per_um3": {"400 to 700 nm": 6.8, "700 to 1350 nm": 7.9}, "mean_interband_ε2_from_800_to_2500_nm": 6.0}, "ground_state": {"method": "r²SCAN+rVV10", "program": "dft", "energy_above_hull_meV_per_atom": 73, "magnetic_order": "none"}, "notes_on_the_results": {"notes": ["The free electrons' plasma energy is 2.35 eV (3.4 along b, 1.8 at 44° from c and 1.4 at 23° from a). The plasmon is given for light polarised in the direction in which the crystal conducts best. That polarisation's ε₁ first rises through zero at 1.32 eV, but with an ε₂ of 2.4 that is too damped to count as a plasmon. With such a loss a zero counts only if its width is under a fifth of its energy, and this one's width is 0.27 eV, which depends on the assumed damping. The lowest zero that is sharp, or has little loss, is the plasmon at 12.50 eV.", "Up to 8 eV, the mean ε₂ of the transitions between bands has a local peak of 12 at 4.0 eV. For light polarised in the direction in which the crystal conducts best, the ε₂ of the transitions between bands is already over 1 at 0.3 eV, the lowest energy that is looked at, so no onset is given. A clear window, in which it stays under 1 just above the plasmon, is looked for only where the plasmon lies under 5 eV.", "At 633 nm, depending on the polarisation, the reflectance runs from 24 to 30%, a contrast of 6 points.", "Between 0.5 and 5 eV, a small sphere of it in water absorbs with its most prominent peak at 1.19 eV, where its cross-section for each volume is 15 μm² per μm³ and ε is −2.5 + 3.4i for the polarisation that absorbs most. By 5 eV that cross-section has risen further, to 43. The sphere's plasmon needs ε₁ near −3.5 and a small ε₂.", "From 0.31 eV to 1.32 eV, ε₁ is negative for one polarisation and positive for another, and that is the widest of several such stretches. But to count as hyperbolic it has to be larger in size than ε₂ in both, and no such range is 0.05 eV wide. Within that stretch it comes nearest at 1.09 eV, where ε is −4.6 + 4.7i along b and 4.2 + 4.3i at 5° from c."]}, "run_times": {"this_property": ["r²SCAN+rVV10 single point with independent-particle optics (9 atoms, 288 k-points, 116 bands, k·p interpolation between the k-points): 36 s on 16 vCPUs (AMD EPYC)."]}}